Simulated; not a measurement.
{"formula": "C6H8AuN3", "space_group": "C2/m", "property": "Bader charges", "method": {"name": "r²SCAN+rVV10, with Bader's analysis of the density", "program": "our DFT code", "known_error": "In our tests on over 100 crystals, our DFT code's and VASP's mean charges of an element differed by 0.01 e in the median, and by about 0.3 e at most, in perchlorates, where our DFT code's match a calculation with all the electrons."}, "notes": ["Sites are numbered by element in the order of the structure's list, and are given only where an element's atoms differ by 0.05 e or more.", "A Bader charge is not an oxidation state: in a salt it's usually smaller, and in an alloy it also counts how the atoms share the space.", "Our own script averages the atoms' charges, and gives any maximum of the density on a bond between two like atoms of a non-metal or metalloid to those atoms.", "The values leave out spin–orbit coupling.", "The remaining notes are on the crystal's structure and ground state.", "With spin–orbit coupling a gap in r²SCAN+rVV10 is usually too narrow, so it needn't be nearer the real one than the gap without."], "caution": "The crystal's structure or ground state is in some doubt; see the notes after the results.", "values": {"mean_charges_e": {"Au": 0.23, "C": 0.53, "N": -1.37, "H": 0.08}, "charges_of_unlike_sites_e": {"Au1": 0.27, "Au2": 0.19, "C1": 0.82, "C2": 0.4, "C3": 0.39, "C4": 0.35, "C5": 0.92, "C6": 0.31, "N1": -1.41, "N2": -1.35, "N3": -1.34, "H1": 0.14, "H2": 0.13, "H3": 0.07, "H4": 0.07, "H5": 0.08, "H6": 0.05}, "mean_basin_volumes_Å3": {"Au": 26.1, "C": 9.7, "N": 15.2, "H": 6.3}}, "structure": {"cell": {"a": 15.543, "b": 6.16, "c": 7.901, "beta": 107.56}, "sites": [["Au", "2a", 0, 0, 0], ["Au", "2b", 0, 0.5, 0], ["C", "4i", 0.0576, 0, 0.2609], ["C", "4i", 0.2192, 0, 0.9197], ["C", "4i", 0.2478, 0, 0.0998], ["C", "4i", 0.2965, 0, 0.6834], ["C", "4i", 0.371, 0, 0.0069], ["C", "4i", 0.3993, 0, 0.3326], ["N", "4i", 0.0948, 0, 0.4127], ["N", "4i", 0.2956, 0, 0.866], ["N", "4i", 0.3408, 0, 0.1504], ["H", "4i", 0.1522, 0, 0.8262], ["H", "4i", 0.2102, 0, 0.1944], ["H", "4i", 0.3665, 0, 0.684], ["H", "4i", 0.4687, 0, 0.3282], ["H", "8j", 0.1117, 0.3538, 0.5984], ["H", "8j", 0.238, 0.3566, 0.3851]], "relaxed_in": "r²SCAN+rVV10", "starting_structure": "a measured one from the Crystallography Open Database"}, "ground_state": {"method": "r²SCAN+rVV10", "program": "our DFT code", "energy_above_hull_meV_per_atom": 231, "magnetic_order": "none"}, "notes_on_the_results": {"notes": ["The remaining notes are on the crystal's structure and ground state.", "In our tests on crystals of molecules, so narrow a gap in r²SCAN+rVV10 was typically 25 to 40% narrower than HSE06's."]}, "run_times": {"this_property": ["Our DFT code, r²SCAN+rVV10 single point with Bader charges (36 atoms, 96 k-points): 25 s on 16 vCPUs (AMD EPYC)."]}}